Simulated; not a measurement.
{"property": "binding energies and charge levels of a defect pair", "host": "monoclinic HfO₂", "formula": "HfO2", "space_group": "P2_1/c", "defect": "Al on a site of Hf next to Si on a site of Hf", "symbol": "Al_Hf–Si_Hf", "method": "The defects' values and the gaps are calculated by DFT, and not measured. The main ones are the hybrid HSE06's, with PBE0's and r²SCAN's beside them where those were obtained. The program is the DFT code, a plane-wave PAW code, at 420 eV, with one mean-value k-point in each supercell. In every functional the cell is held at r²SCAN's lattice, and the host's sites and the distances between them are r²SCAN's. At each charge r²SCAN relaxed many starts in the small cell (sites, bonds made or broken, spins and random moves), and the best of those in the main cell. HSE06 then relaxed the best few at the charges that might be stable, with further starts where a carrier might settle on one atom. PBE0, whose gap is wider, relaxed HSE06's lowest states again. Charged cells have Kumagai and Oba's correction (Phys. Rev. B 89, 195205), by our own code, with the static permittivity. Band edges are the perfect crystal's in the same functional, a hybrid's from a coarse mesh plus r²SCAN's change to a fine one, and they aren't shifted to the measured gap. As a check of the size, r²SCAN's lowest structures were relaxed again in the large cell. There is no spin–orbit coupling, dispersion term or vibrational energy. Each run's spin is collinear and fixed. Open shells with no net spin were tried only on dangling bonds in a covalent crystal, or where some moments had turned over by themselves. Holes on separate anions were mostly tried only with parallel spins, so their net spin is undecided.", "known_error": "Against 60 measured levels of pairs, most of them in Si and none a deep one in an oxide, this method's HSE06 missed by 0.09 eV on average and by at most 0.42, so close levels or spins may be in the wrong order, and 14 of the 60 came out metastable or at or beyond a band's edge. Against 18 measured binding energies HSE06 missed by 0.21 eV on average and by at most 0.74, nearly always binding too strongly. Other functionals' values weren't checked against measurements. Levels in wide-gap oxides and nitrides are probably less sure, since they move with the share of exact exchange. The large cell moved about 95% of r²SCAN's levels and bindings by 0.09 eV or less, though it tends to move a layered host's further. Searching 61 defects again, with three times the random moves, found a lower state in HSE06 for 5 of them, by 0.2 to 0.5 eV, and at 7 of 183 stable charges.", "definitions": "The two parts are nearest neighbours of their kinds of site, and an interstitial lies beside its partner or on an atom beside it. A binding energy is the separate parts' energy less the pair's, so it's positive where they attract. At a fixed charge the parts share it in the cheapest way that their counted states allow, which may leave a hole (h⁺) or an electron (e⁻) to the crystal. At a given Fermi level each has its own stable charge, and electrons come and go at that level. A neutral defect is the lowest of its neutral state and its charged ones with their carriers given to the crystal, at the band's edge or self-trapped. Each charge has the lowest sites, shape and spin that were found for it, so a level may join states on unlike sites. Levels are thermodynamic. Stable charges, structures and unlabelled values are HSE06's. A level at or just beyond an edge is of a localised state, and may lie inside the real gap, above all where HSE06's is too narrow. Another functional's values are for the same charges, from its own valence band, and may lie outside its own gap. They're left out where no such state was obtained in it, or its lowest isn't counted. A state isn't counted if a carrier has over 30% of its weight spread on the far half of the atoms, so shallow, hydrogen-like levels are missing, and such a donor or acceptor shows as charged across the gap. Nor is one in which the host breaks down at an extreme charge, by joining its anions with more holes than the parts bring or by further atoms leaving their sites, though most that have a milder charge's shape do count, as do most pairs with v_O at +2. Such states weren't searched in full. A state's energy is its cell's less the perfect cell's, with its electrons exchanged at the valence band's top and no reservoir for its atoms. Its nearest atoms are in Å from its middle. An atom's moment is the spin in its share of the cell, which can be a neighbour's dangling bond's. A small v is a vacancy.", "notes_with_values_in_HSE06_unless_they_name_another_method": ["Some of these results are doubtful; see the notes after them."], "band_gap_eV": {"HSE06": 5.69, "PBE0": 6.45, "r2SCAN": 4.59}, "binding_energies": {"at_fixed_charge": [{"reaction": "Al_Hf(+1) + Si_Hf(+1) → Al_Hf–Si_Hf(+2)", "doubt": "Undecided, since in HSE06 it would move by +0.7 eV with the rearranged states that aren't counted.", "binding_eV": {"HSE06": 0.71, "PBE0": 0.71}}, {"reaction": "Al_Hf(0) + Si_Hf(+1) → Al_Hf–Si_Hf(+1)", "doubt": "Undecided, since in HSE06 it would move by +0.7 eV with the rearranged states that aren't counted.", "binding_eV": {"HSE06": 0.89, "PBE0": 0.89}}, {"reaction": "Al_Hf(0) + Si_Hf(0) → Al_Hf–Si_Hf(0)", "binding_eV": {"HSE06": 1.0, "PBE0": 0.99, "r2SCAN": 0.99, "r2SCAN_in_the_large_cell": 0.97}}, {"reaction": "Al_Hf(-1) + Si_Hf(0) → Al_Hf–Si_Hf(-1)", "binding_eV": {"HSE06": 0.85, "PBE0": 0.84, "r2SCAN": 0.8, "r2SCAN_in_the_large_cell": 0.79}}, {"reaction": "Al_Hf(-1) + Si_Hf(-2) → Al_Hf–Si_Hf(-3)", "binding_eV": {"HSE06": 0.05, "PBE0": 0.05, "r2SCAN": 0.05, "r2SCAN_in_the_large_cell": -0.02}}], "by_fermi_level_in_HSE06": [{"fermi_level": "the host's own trapped hole's", "reaction": "Al_Hf(+1) + Si_Hf(+1) → Al_Hf–Si_Hf(+2)", "doubt": "Undecided, since in HSE06 it would move by +0.3 eV with the rearranged states that aren't counted.", "binding_eV": {"HSE06": 0.71}}, {"fermi_level": "mid-gap", "reaction": "Al_Hf(-1) + Si_Hf(0) → Al_Hf–Si_Hf(-1)", "binding_eV": {"HSE06": 0.85}}, {"fermi_level": "the conduction band's bottom", "reaction": "Al_Hf(-1) + Si_Hf(-2) → Al_Hf–Si_Hf(-3)", "binding_eV": {"HSE06": 0.05}}], "between_neutral_defects_in_HSE06": {"binding_eV": {"HSE06": 1.0}, "with_their_carriers_in_the_crystal": []}}, "stable_charges_in_HSE06": [2, 1, 0, -1, -3], "charge_transition_levels": [{"transition": "(+2/+1)", "above_valence_band_eV": {"HSE06": 0.3, "PBE0": 0.68}, "below_conduction_band_in_HSE06_eV": 5.39}, {"transition": "(+1/0)", "above_valence_band_eV": {"HSE06": 0.59, "PBE0": 0.97}, "below_conduction_band_in_HSE06_eV": 5.1}, {"transition": "(0/-1)", "above_valence_band_eV": {"HSE06": 1.0, "PBE0": 1.38, "r2SCAN": 0.39, "r2SCAN_in_the_large_cell": 0.37}, "below_conduction_band_in_HSE06_eV": 4.69}, {"transition": "(-1/-3)", "above_valence_band_eV": {"HSE06": 5.25, "PBE0": 5.64, "r2SCAN": 4.48, "r2SCAN_in_the_large_cell": 4.53}, "below_conduction_band_in_HSE06_eV": 0.44}], "levels_of_metastable_charges_between": [{"transition": "(-1/-2)", "above_valence_band_eV": {"HSE06": 5.43, "r2SCAN": 4.58}, "below_conduction_band_in_HSE06_eV": 0.26}, {"transition": "(-2/-3)", "above_valence_band_eV": {"HSE06": 5.07, "r2SCAN": 4.39}, "below_conduction_band_in_HSE06_eV": 0.62}], "parts_alone": {"Al_Hf": {"stable_charges_in_HSE06": [1, 0, -1], "charge_transition_levels": [{"transition": "(+1/0)", "above_valence_band_eV": {"HSE06": 0.48, "PBE0": 0.86}, "below_conduction_band_in_HSE06_eV": 5.21}, {"transition": "(0/-1)", "above_valence_band_eV": {"HSE06": 0.84, "PBE0": 1.22, "r2SCAN": 0.19, "r2SCAN_in_the_large_cell": 0.19}, "below_conduction_band_in_HSE06_eV": 4.85}]}, "Si_Hf": {"stable_charges_in_HSE06": [1, 0, -1, -2], "charge_transition_levels": [{"transition": "(+1/0)", "above_valence_band_eV": {"HSE06": 0.7, "PBE0": 1.07, "r2SCAN": 0.11, "r2SCAN_in_the_large_cell": 0.09}, "below_conduction_band_in_HSE06_eV": 4.99}, {"transition": "(0/-1)", "above_valence_band_eV": {"HSE06": 4.7, "PBE0": 5.1, "r2SCAN": 3.89, "r2SCAN_in_the_large_cell": 3.93}, "below_conduction_band_in_HSE06_eV": 0.98}, {"transition": "(-1/-2)", "above_valence_band_eV": {"HSE06": 4.99, "PBE0": 5.39, "r2SCAN": 4.33, "r2SCAN_in_the_large_cell": 4.33}, "below_conduction_band_in_HSE06_eV": 0.69}]}}, "states": [{"method": "HSE06", "charge": 2, "stable_for_fermi_levels_eV": [0.0, 0.3], "net_spin_μB": 3, "structure": "One Al lies 0.30 Å from a 7-fold site of Hf, with 6 O at 1.89 to 1.98 Å. One Si lies 0.81 Å from a 7-fold site of Hf, with 4 O at 1.63 to 1.65 Å. Those two atoms are 3.20 Å apart. Its largest moments, in μB, are 0.82 on O, 0.66 on O, 0.57 on O, 0.38 on O and 0.31 on O.", "energy_eV": {"HSE06": 30277.492}, "of_which_Kumagai_Oba_correction_eV": -0.541, "nearest_atoms": ["Al -0.48 -0.87 1.26", "Si 0.48 0.87 -1.26", "O 1.16 -0.14 -2.33", "O 1.43 2.21 -1.27", "O 0.71 0.39 0.30", "O -1.16 0.67 -1.39", "O -1.88 0.30 1.73", "O 1.13 -1.91 1.30", "O 0.30 -0.14 2.86", "O -1.45 -2.27 2.20", "O -1.16 -1.87 -0.30", "O -1.21 0.25 -3.47", "Hf 2.43 1.80 0.62", "O -1.22 3.12 -0.33", "O -0.86 2.96 -3.18", "O -2.87 3.37 -3.96"], "next_state_found": {"method": "HSE06", "higher_by_eV": {"HSE06": 0.11}, "net_spin_μB": 3, "structure": "One Si lies 0.36 Å from a 7-fold site of Hf, with 4 O at 1.66 to 1.70 Å. One Al lies 0.41 Å from a 7-fold site of Hf, with 6 O at 1.86 to 2.08 Å. Those two atoms are 4.28 Å apart. Of the host's other atoms, these have drawn apart: Hf–O from 2.14 to 3.00 Å. Its largest moments, in μB, are 0.87 on O, 0.68 on O, 0.49 on O, 0.46 on O and 0.29 on O."}}, {"method": "HSE06", "charge": 1, "stable_for_fermi_levels_eV": [0.3, 0.59], "net_spin_μB": 2, "structure": "One Al lies 0.33 Å from a 7-fold site of Hf, with 6 O at 1.85 to 2.00 Å. One Si lies 0.77 Å from a 7-fold site of Hf, with 4 O at 1.63 to 1.66 Å. Those two atoms are 3.23 Å apart. Its largest moments, in μB, are 0.64 on O, 0.55 on O, 0.39 on O and 0.32 on O.", "energy_eV": {"HSE06": 30277.787}, "of_which_Kumagai_Oba_correction_eV": -0.349, "nearest_atoms": ["Al -0.41 -0.92 1.26", "Si 0.41 0.92 -1.26", "O 1.09 -0.11 -2.32", "O 0.63 0.49 0.30", "O 1.39 2.25 -1.29", "O -1.22 0.69 -1.40", "O 1.16 -1.90 1.35", "O 0.25 -0.12 2.87", "O -1.52 -2.27 2.21", "O -1.19 -1.89 -0.30", "O -1.92 0.30 1.74", "Hf 2.36 1.81 0.63", "O -1.27 0.26 -3.47", "O -1.28 3.12 -0.32", "O -0.93 2.98 -3.17", "O -2.95 3.36 -3.93"], "next_state_found": {"method": "HSE06", "higher_by_eV": {"HSE06": 0.17}, "net_spin_μB": 2, "structure": "One Al lies 0.30 Å from a 7-fold site of Hf, with 6 O at 1.89 to 1.98 Å. One Si lies 0.77 Å from a 7-fold site of Hf, with 4 O at 1.63 to 1.66 Å. Those two atoms are 3.22 Å apart. Its largest moments, in μB, are 0.82 on O, 0.60 on O and 0.33 on O."}}, {"method": "HSE06", "charge": 0, "stable_for_fermi_levels_eV": [0.59, 1.0], "net_spin_μB": 1, "structure": "One Al lies 0.32 Å from a 7-fold site of Hf, with 6 O at 1.85 to 2.01 Å. One Si lies 0.73 Å from a 7-fold site of Hf, with 4 O at 1.64 to 1.66 Å. Those two atoms are 3.25 Å apart. Its largest moments, in μB, are 0.58 on O and 0.36 on O.", "energy_eV": {"HSE06": 30278.376}, "of_which_Kumagai_Oba_correction_eV": 0, "nearest_atoms": ["Al -0.40 -0.94 1.26", "Si 0.40 0.94 -1.26", "O 1.09 -0.11 -2.32", "O 0.64 0.48 0.30", "O 1.42 2.24 -1.28", "O -1.23 0.66 -1.37", "O 1.17 -1.92 1.36", "O 0.26 -0.14 2.87", "O -1.18 -1.92 -0.29", "O -1.91 0.27 1.74", "O -1.51 -2.30 2.22", "O -1.25 3.08 -0.32", "Hf 2.37 1.79 0.64", "O -1.30 0.24 -3.46"], "next_state_found": {"method": "HSE06", "higher_by_eV": {"HSE06": 0.15}, "net_spin_μB": 1, "structure": "One Al lies 0.36 Å from a 7-fold site of Hf, with 6 O at 1.85 to 2.01 Å. One Si lies 0.78 Å from a 7-fold site of Hf, with 4 O at 1.64 to 1.67 Å. Those two atoms are 3.14 Å apart. Its largest moments, in μB, are 0.62 on O and 0.35 on O."}}, {"method": "HSE06", "charge": -1, "stable_for_fermi_levels_eV": [1.0, 5.25], "net_spin_μB": 0, "structure": "One Al lies 0.34 Å from a 7-fold site of Hf, with 6 O at 1.85 to 2.01 Å. One Si lies 0.74 Å from a 7-fold site of Hf, with 4 O at 1.65 to 1.68 Å. Those two atoms are 3.16 Å apart.", "energy_eV": {"HSE06": 30279.374}, "of_which_Kumagai_Oba_correction_eV": 0.516, "nearest_atoms": ["Al -0.35 -0.94 1.22", "Si 0.35 0.94 -1.22", "O 0.73 0.47 0.32", "O 1.03 -0.11 -2.30", "O -1.28 0.68 -1.12", "O 1.41 2.24 -1.29", "O 1.21 -1.93 1.32", "O 0.30 -0.16 2.85", "O -1.47 -2.29 2.17", "O -1.10 -1.94 -0.34", "O -1.87 0.26 1.74", "O -1.21 3.14 -0.39", "Hf 2.41 1.79 0.59", "O -1.27 0.19 -3.60"], "next_state_found": {"method": "HSE06", "higher_by_eV": {"HSE06": 0.41}, "net_spin_μB": 0, "structure": "One Al lies 0.30 Å from a 7-fold site of Hf, with 6 O at 1.85 to 2.04 Å. One Si lies 0.73 Å from a 7-fold site of Hf, with 4 O at 1.65 to 1.71 Å. Those two atoms are 3.39 Å apart."}}, {"method": "HSE06", "charge": -2, "stable_for_fermi_levels_eV": null, "net_spin_μB": 1, "structure": "One Al lies on a 7-fold site of Hf, with 6 O at 1.89 to 2.25 Å and 1 Si at 2.71 Å. One Si lies 0.65 Å from a 7-fold site of Hf, with 3 O at 1.65 to 1.68 Å and 1 Al at 2.71 Å. Those two atoms are 2.71 Å apart. Its largest moments, in μB, are 0.60 on Si.", "energy_eV": {"HSE06": 30284.804}, "of_which_Kumagai_Oba_correction_eV": 1.144}, {"method": "HSE06", "charge": -3, "stable_for_fermi_levels_eV": [5.25, 5.69], "net_spin_μB": 0, "structure": "One Al lies on a 7-fold site of Hf, with 6 O at 1.87 to 2.19 Å. One Si lies 0.47 Å from a 7-fold site of Hf, with 3 O at 1.77 to 1.81 Å. Those two atoms are 4.13 Å apart.", "energy_eV": {"HSE06": 30289.87}, "of_which_Kumagai_Oba_correction_eV": 1.996, "nearest_atoms": ["Al -0.38 1.54 1.32", "Si 0.38 -1.54 -1.32", "O 1.80 -0.50 -1.20", "O 1.14 -2.90 -2.16", "O 0.76 -2.18 0.33", "O -1.31 0.60 0.00", "O 1.18 0.47 1.44", "O 0.26 2.22 3.01", "O 0.56 2.99 0.45", "O -1.96 2.65 2.04", "O -1.52 0.03 2.42", "O -1.84 -2.72 -0.26", "O -0.83 0.22 -3.06", "O -1.34 -2.63 -3.27", "O -1.82 2.92 -0.74", "Hf 2.41 -0.98 0.76"], "next_state_found": {"method": "HSE06", "higher_by_eV": {"HSE06": 0.16}, "net_spin_μB": 0, "structure": "One Si lies 0.61 Å from a 7-fold site of Hf, with 3 O at 1.78 to 1.83 Å. One Al lies on a 7-fold site of Hf, with 6 O at 1.85 to 2.09 Å. Those two atoms are 3.50 Å apart."}}, {"method": "HSE06", "charge": -4, "stable_for_fermi_levels_eV": null, "net_spin_μB": 1, "structure": "One Si lies between the sites, with 2 O at 1.66 to 1.67 Å and 1 Hf at 2.69 Å. One Al lies 0.37 Å from a 7-fold site of Hf, with 4 O at 1.83 to 1.90 Å. A 7-fold site of Hf is empty, 1.78 Å from the Si and 4.01 Å from the Al. Those two atoms are 3.14 Å apart. Its largest moments, in μB, are 0.39 on Si and 0.11 on Hf.", "energy_eV": {"HSE06": 30296.596}, "of_which_Kumagai_Oba_correction_eV": 2.93}, {"method": "HSE06", "charge": -5, "stable_for_fermi_levels_eV": null, "net_spin_μB": 0, "structure": "One Si lies between the sites, with 2 O at 1.69 Å and 2 Hf at 2.68 to 2.75 Å. One Al lies 0.38 Å from a 7-fold site of Hf, with 5 O at 1.81 to 2.34 Å. A 7-fold site of Hf is empty, 1.80 Å from the Si and 4.08 Å from the Al. Those two atoms are 3.23 Å apart.", "energy_eV": {"HSE06": 30302.186}, "of_which_Kumagai_Oba_correction_eV": 4.076}], "search": {"charges_tried": [-5, -4, -3, -2, -1, 0, 1, 2], "r2SCAN_relaxations_in_the_small_cell": 502, "r2SCAN_relaxations_in_the_main_cell": 62, "HSE06_relaxations": 48}, "host_crystal": {"lattice": "relaxed in r²SCAN", "primitive_cell_Å": ["5.1140 0.0000 -0.0063", "0.0000 5.1815 0.0000", "-0.8642 0.0000 5.2243"], "atoms_Å": ["Hf 0.8923 0.2168 1.5230", "Hf 3.3574 4.9648 3.6950", "Hf 3.7896 2.8075 1.0828", "Hf 0.4602 2.3740 4.1351", "O -0.1845 3.8465 2.7241", "O 4.4343 1.3350 2.4938", "O 4.0022 1.2557 5.1060", "O 0.2476 3.9258 0.1120", "O 1.6318 0.8613 3.4243", "O 2.6180 4.3202 1.7937", "O 2.1859 3.4521 4.4058", "O 2.0639 1.7294 0.8121"], "static_permittivity_in_r2SCAN_xx_yy_zz": [19.8, 18.3, 15.0], "supercells": {"small": {"atoms": 96, "nearest_image_Å": 10.6}, "main": {"atoms": 144, "nearest_image_Å": 12.4, "matrix": [[-1, 2, -1], [1, 2, 1], [2, -1, -1]], "k_point": [0.23, -0.23, -0.208]}, "large": {"atoms": 288, "nearest_image_Å": 15.9}}}, "notes_on_the_results": {"notes_with_values_in_HSE06_unless_they_name_another_method": ["Al_Hf–Si_Hf(-3) has more electrons than such parts usually hold, near the conduction band, so some may be the host's own.", "Al_Hf–Si_Hf(+1) has a state in which atoms of the host have joined or left their sites to take the further holes, which isn't counted. It would lie under the less positive charges for a Fermi level below 1.50 eV. The state that is given lies 1.42 eV above it.", "Al_Hf–Si_Hf(+2) has a state in which atoms of the host have joined or left their sites to take the further holes, which isn't counted. It would lie under the less positive charges for a Fermi level below 1.20 eV. The state that is given lies 1.71 eV above it.", "Al_Hf(+1) has a state in which atoms of the host have joined or left their sites to take the further holes, which isn't counted. It would lie under the less positive charges for a Fermi level below 1.15 eV. The state that is given lies 0.98 eV above it.", "Al_Hf(+2) has a state in which atoms of the host have joined or left their sites to take the further holes, which isn't counted. It would lie under the less positive charges for a Fermi level below 0.94 eV.", "Si_Hf(-2) has more electrons than such parts usually hold, near the conduction band, so some may be the host's own.", "In HSE06 the host traps a hole by itself, 0.10 eV from the band's edge, so a further one that a defect holds no more than 0.05 eV deeper isn't counted."]}, "run_times": ["search of many r²SCAN relaxations, four at a time, in the small cell, 10 runs (96 atoms): 1,937 to 7,356 s each on 16 vCPUs (AMD EPYC).", "r²SCAN relaxation, in the main cell, 64 runs: 79 to 547 s each on 8 vCPUs (AMD EPYC, Intel Xeon).", "HSE06 band edges, in the primitive cell (12 atoms): 17 s on 32 vCPUs (AMD EPYC).", "r²SCAN band edges, in the primitive cell, 2 runs (12 atoms): 8 to 42 s each on 32 vCPUs (AMD EPYC).", "HSE06 relaxation, in the main cell, 49 runs: 7 to 30 s each on one H100.", "r²SCAN relaxation, in the large cell: 94 s on 32 vCPUs (AMD EPYC).", "r²SCAN relaxation, in the large cell, 5 runs: 7 to 16 s each on one H100.", "PBE0 relaxation, in the main cell, 6 runs: 7 to 17 s each on one H100.", "PBE0 band edges, in the primitive cell (12 atoms): 15 s on 32 vCPUs (AMD EPYC)."]}